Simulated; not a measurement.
{"material": "amorphous Ge₄₄Si₂₆Se₃₀", "nominal_atomic_percent": {"Ge": 44.0, "Se": 30.0, "Si": 26.0}, "how_its_cells_were_made": "A learned potential (a NEP) cooled 6 melts of about 100 atoms (starting temperature 1200 K) at 0.7 K/ps, under 0.3 GPa, and another, PET-MAD, annealed them. VASP, in r²SCAN+rVV10 without spin, then relaxed each glass's atoms and volume at 0 K. The melts were cooled under a load, which was chosen to bring six trial glasses near their measured densities. So fast a quench leaves more disorder than a real glass has, and the composition may really crystallise or unmix.", "cell": "Number 6 of 6. One cell's values scatter about the glass's.", "atoms_in_the_cell": {"Ge": 44, "Se": 30, "Si": 26}, "structure": {"method": "A learned potential's quench, last relaxed in r²SCAN+rVV10 by our DFT code.", "cubic_cell_side_angstrom": 13.454, "positions_angstrom": {"Ge": [[4.74, 2.32, 12.38], [10.45, 2.56, 7.89], [2.77, 12.38, 13.37], [0.69, 1.92, 10.83], [4.98, 0.46, 2.66], [6.07, 12.27, 12.52], [5.82, 13.0, 10.2], [0.54, 0.96, 5.03], [10.06, 6.06, 9.72], [7.36, 1.38, 9.67], [12.1, 9.71, 3.81], [3.15, 3.58, 3.7], [9.74, 9.67, 0.98], [11.88, 2.51, 11.55], [8.13, 1.25, 0.38], [4.24, 12.31, 4.35], [0.92, 10.83, 3.57], [5.33, 2.49, 3.92], [10.52, 9.62, 10.05], [12.11, 11.58, 10.66], [0.54, 0.78, 2.56], [5.44, 9.56, 1.56], [2.04, 5.9, 12.36], [8.48, 5.87, 7.9], [10.92, 0.26, 11.16], [6.33, 10.55, 9.4], [9.6, 0.54, 9.1], [6.84, 2.97, 7.79], [4.45, 10.51, 12.95], [6.3, 5.27, 8.82], [11.82, 1.13, 1.64], [0.75, 4.4, 0.66], [1.47, 10.67, 6.81], [11.45, 3.97, 9.65], [8.83, 3.79, 6.42], [8.81, 3.04, 1.94], [1.99, 2.57, 1.76], [8.78, 8.26, 7.14], [3.64, 1.08, 0.73], [1.93, 12.37, 5.18], [11.78, 1.75, 5.93], [1.76, 13.14, 11.26], [5.47, 5.41, 1.28], [6.12, 5.52, 11.24]], "Se": [[2.21, 10.99, 9.05], [10.38, 11.4, 3.0], [3.33, 2.08, 7.22], [0.23, 1.03, 8.61], [8.24, 11.34, 11.9], [8.02, 4.32, 12.08], [5.82, 12.94, 6.11], [3.76, 5.92, 6.51], [0.25, 5.82, 2.61], [1.88, 3.94, 10.07], [0.28, 7.13, 9.27], [2.58, 7.95, 0.42], [1.54, 8.41, 6.07], [0.48, 4.6, 6.55], [8.75, 7.59, 1.92], [9.78, 0.64, 5.0], [9.26, 12.12, 7.56], [11.15, 7.99, 6.65], [0.1, 10.19, 11.96], [3.78, 0.99, 10.37], [11.7, 3.59, 4.33], [8.1, 9.21, 5.02], [5.12, 9.24, 7.41], [7.35, 11.03, 2.1], [9.33, 7.76, 11.55], [12.67, 11.31, 7.16], [12.32, 8.85, 1.47], [10.39, 4.64, 1.03], [7.32, 5.61, 4.41], [3.62, 7.74, 10.14]], "Si": [[2.12, 7.14, 2.47], [5.39, 1.77, 6.22], [12.05, 3.2, 0.38], [8.65, 10.21, 8.66], [4.28, 4.75, 12.67], [6.71, 7.54, 0.92], [7.09, 2.24, 11.91], [0.15, 4.83, 8.86], [12.84, 10.9, 0.53], [10.41, 2.02, 3.33], [5.89, 8.78, 5.2], [0.26, 12.23, 9.04], [1.11, 12.07, 1.6], [1.87, 2.89, 5.66], [11.08, 12.37, 1.01], [9.52, 13.02, 12.91], [6.79, 4.05, 2.78], [5.26, 9.12, 11.09], [4.78, 7.01, 8.25], [6.65, 13.06, 1.27], [2.28, 8.96, 3.94], [6.93, 7.67, 12.0], [5.24, 6.52, 4.83], [3.9, 5.78, 3.06], [4.45, 9.92, 3.76], [11.56, 7.72, 8.87]]}}, "density": {"method": "The volume that VASP's r²SCAN+rVV10 gave after the learned potential's quench.", "known_error": "It was about 4% under the measured density in 32 chalcogenide glasses and films.", "g_per_cm3": 4.29}, "thermal_conductivity": {"method": "Calculated by the harmonic theory of Allen and Feldman, in r²SCAN+rVV10 without spin, by our plane-wave PAW DFT code. That relaxed the cell's atoms again at its volume, to 0.003 eV/Å, and found its force constants by perturbation theory, at 300 eV and Γ. They were interpolated to 4×4×4 wavevectors. The long-ranged forces of the Born charges are left out in this cell, where the filled and empty levels at that k-point, which may be a defect's, lie within 0.5 eV, and the levels there are smeared by 0.05 eV. A mode's diffusivity sums its couplings to the others by the heat flux, and we gave that sum's delta function a Gaussian's standard deviation of 0.58 meV, which is four spacings of the lower half of the modes. The modes have Bose–Einstein statistics, and the structure is frozen at every temperature. Anharmonicity, the long free paths of sound waves, any electrons' heat and a film's interfaces are left out.", "known_error": "It usually reads low, and it failed its check on changes. For about 35 chalcogenide glasses and films at room temperature, it gave a median of about 0.75 of the measured value, and 0.6 to 1.15 for eight in ten. Most bulk selenides read about 0.7, as did Ge₂Sb₂Te₅, the best-measured film, while one laboratory's films and two Te-rich glasses mostly read high. It followed the changes among bulk Ge–Ga–Se glasses, but among like tellurides it did worse than assuming none. Other temperatures are unchecked, and many such glasses soften or crystallise below 600 K.", "at_300_k_w_per_m_k": 0.262, "along_x_y_and_z_at_300_k_w_per_m_k": [0.24, 0.276, 0.269], "by_temperature_w_per_m_k": {"100 K": 0.219, "150 K": 0.242, "200 K": 0.253, "250 K": 0.258, "300 K": 0.262, "400 K": 0.265, "500 K": 0.267, "600 K": 0.268}}, "run_times": ["r²SCAN+rVV10 relaxation, perturbation theory and Allen–Feldman sums in our DFT code (100 atoms): 551 s on 16 vCPUs (AMD EPYC)."]}